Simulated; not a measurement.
{"series": "SiH4* → SiH3* + H* on C54-TiSi₂(111)", "what_changes": "the layer that covers the face", "about": "These values are gathered from the members' own records, and the series may have further members that aren't given here. A pair of members is compared in the methods that have both. The methods disagree on it if two put it in opposite orders, each by more than any stated margin, and it's otherwise too close to tell if one is within that margin. Signs are counted likewise. A percentage is null where the mean size is within the margin. Agreement between methods doesn't show that they're right.", "quantities": [{"quantity": "the top above the free molecule, in eV", "methods_and_checks": ["Plane-wave PAW DFT. rev-vdW-DF2 made the structures and vibrations, from starts that learned potentials proposed, and r²SCAN+rVV10, optB88-vdW and RPBE are single points on those structures. optB88-vdW is close kin to rev-vdW-DF2, so their agreement shows little. RPBE has no dispersion, so it binds large fragments too weakly, to the slab and to each other. A star marks what is adsorbed. Energies are electronic, with no zero-point energy unless they say so. PET-MAD ran with D3 dispersion. A covered cell keeps its whole layer, and no barrier to getting through that is counted. Against 15 barriers of small molecules on Ru, Rh, Ir and NiAl, derived from measurements (three are those of functionals that match molecular beams, one of them RPBE), the mean absolute error was 0.41 eV (46% of the mean size) in rev-vdW-DF2, 0.50 (55%) in r²SCAN+rVV10, 0.35 (39%) in optB88-vdW and 0.16 (18%) in RPBE. On average rev-vdW-DF2 put the 7 from the gas 0.56 eV (77%) too low, the 5 splittings on the surface 0.29 eV (31%) too low and the 3 recombinations 0.28 eV (22%) too high. In rev-vdW-DF2, 29 differences between them of over 0.2 eV (0.87 on average) were 58% off, and 86% had the right sign. So rev-vdW-DF2 missed our pass mark (0.2 eV and 25%, with differences under 50% off and 85% right in sign). RPBE met it. Trends between faces are barely tested. No measured case had a halogen, a precursor or a large ligand, or was on Mo or a silicide. That check is of clean faces. Among spectators only two values were checked, water's binding among O on Ru and CO's barrier to burning among O on Rh (with 0.44 of a layer, against the measured 0.5), and the mean absolute error was 0.18 eV (20% of the mean size) in rev-vdW-DF2, 0.33 (37%) in r²SCAN+rVV10, 0.18 (21%) in optB88-vdW and 0.27 (30%) in RPBE. These are too few for a pass."], "members": [{"member": "none", "note": "In DFT a rough band between a minimum of the reactants and one of the products showed no saddle above both, so the top is the highest minimum on it.", "r²SCAN+rVV10": -0.36, "optB88-vdW": -0.3, "RPBE": 0.18}, {"member": "C6H6*, 3 in the cell, or 1.7 a nm² (C6H6 is benzene, C6H6)", "note": "In DFT a rough band between a minimum of the reactants and one of the products showed no saddle above both, so the top is the highest minimum on it. Its own record lists doubts.", "rev-vdW-DF2": -0.43, "r²SCAN+rVV10": -0.43, "optB88-vdW": -0.38, "RPBE": 0.1}, {"member": "N(CH3)2*, 5 in the cell, or 3.7 a nm²", "note": "On the lowest proposed path DFT found no saddle, and its start relaxed straight to the products. Its own record lists doubts.", "rev-vdW-DF2": 0.25, "r²SCAN+rVV10": 0.17, "optB88-vdW": 0.31, "RPBE": 1.28}, {"member": "(Cp)*, 7 in the cell, or 3.9 a nm² (Cp is cyclopentadienyl, C5H5)", "note": "Its own record lists doubts. ", "rev-vdW-DF2": 0.46, "r²SCAN+rVV10": 0.41, "optB88-vdW": 0.61, "RPBE": 1.75}, {"member": "CH3CH(CH3)O*, 6 in the cell, or 4.4 a nm²", "note": "Its own record lists doubts. ", "r²SCAN+rVV10": 0.56, "optB88-vdW": 0.67, "RPBE": 1.59}, {"member": "Cl*, 10 in the cell, or 7.3 a nm²", "note": "Its own record lists doubts. ", "optB88-vdW": 0.36, "RPBE": 1.15}, {"member": "Br*, 12 in the cell, or 8.8 a nm²", "note": "Its own record lists doubts. ", "r²SCAN+rVV10": 0.92, "optB88-vdW": 1.16, "RPBE": 2.32}, {"member": "Si*, 12 in the cell, or 8.8 a nm²", "note": "Its own record lists doubts.", "rev-vdW-DF2": 0.71, "r²SCAN+rVV10": 0.7, "optB88-vdW": 0.73, "RPBE": 1.11}, {"member": "CH3*, 14 in the cell, or 10.3 a nm²", "note": "Its own record lists doubts. ", "rev-vdW-DF2": 0.64, "r²SCAN+rVV10": 0.53, "optB88-vdW": 0.69, "RPBE": 1.4}, {"member": "Cl*, 14 in the cell, or 10.3 a nm²", "note": "Its own record lists doubts. ", "r²SCAN+rVV10": 0.75, "optB88-vdW": 0.91, "RPBE": 2.04}, {"member": "F*, 21 in the cell, or 15.4 a nm²", "note": "Its own record lists doubts. ", "rev-vdW-DF2": 1.09, "r²SCAN+rVV10": 1.05, "optB88-vdW": 1.09, "RPBE": 2.01}, {"member": "Ti*, 24 in the cell, or 17.6 a nm²", "note": "The saddle's mode hardly changes the reacting Si–H distance, so it's mainly another motion, such as a turn, a slide or an approach to the slab. Its own record lists doubts.", "rev-vdW-DF2": -0.46, "r²SCAN+rVV10": -0.46, "optB88-vdW": -0.46, "RPBE": 0.01}]}]}